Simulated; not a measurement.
{"formula": "Ba2B10O17", "space_group": "P-1", "property": "the gap, split-off energies, and Rashba and valley splittings of an insulator", "method": {"name": "a study of the band edges with spin–orbit coupling, starting from the crystal as relaxed in r²SCAN", "program": "dft", "settings": {"functional": "r2SCAN"}, "run_in": "r²SCAN with spin–orbit coupling", "as_run": ["The DFT code calculated the crystal again in r²SCAN with spin–orbit coupling, self-consistently and with no atom moved."], "in_general": "The DFT code finds the band edges self-consistently with spin–orbit coupling, on the ground state's structure. A Rashba or other linear coefficient is half the slope at which the spins' branches part, from where time reversal joins them. In r²SCAN, split-off energies lie typically 5% under the measurements in Carrier and Wei (arXiv:cond-mat/0403409). One giant Rashba splitting matches Sakano's photoemission (arXiv:1205.3005). The gaps are too narrow. The DFT code gives the levels and spins. Our own scripts take their differences and slopes, and take the crystal field out of a split-off energy by Hopfield's model."}, "notes": ["The DFT code calculated the crystal again in r²SCAN with spin–orbit coupling, self-consistently and with no atom moved.", "The crystal has an inversion, which with time reversal keeps every level twofold, so no band's spins are split."], "structure": {"cell": {"a": 6.732, "b": 9.926, "c": 10.116, "alpha": 76.09, "beta": 82.74, "gamma": 72.88}, "sites": [["Ba", "2i", 0.2279, 0.4775, 0.2097], ["Ba", "2i", 0.2477, 0.0219, 0.278], ["B", "2i", 0.0142, 0.7686, 0.4742], ["B", "2i", 0.1356, 0.2497, 0.9798], ["B", "2i", 0.2164, 0.7069, 0.8839], ["B", "2i", 0.2365, 0.5045, 0.5308], ["B", "2i", 0.247, 0.1071, 0.6979], ["B", "2i", 0.2698, 0.9905, 0.9532], ["B", "2i", 0.2727, 0.7991, 0.6299], ["B", "2i", 0.3008, 0.3894, 0.7828], ["B", "2i", 0.3577, 0.2436, 0.4765], ["B", "2i", 0.5038, 0.729, 0.0108], ["O", "2i", 0.0509, 0.1337, 0.6602], ["O", "2i", 0.0706, 0.6654, 0.9774], ["O", "2i", 0.1343, 0.0976, 0.0087], ["O", "2i", 0.121, 0.6242, 0.4482], ["O", "2i", 0.1603, 0.3117, 0.8327], ["O", "2i", 0.1564, 0.7767, 0.7538], ["O", "2i", 0.1668, 0.2311, 0.4301], ["O", "2i", 0.1674, 0.8293, 0.5153], ["O", "2i", 0.2491, 0.498, 0.6675], ["O", "2i", 0.2949, 0.2629, 0.0552], ["O", "2i", 0.3216, 0.0087, 0.8155], ["O", "2i", 0.3642, 0.8659, 0.0396], ["O", "2i", 0.3462, 0.3953, 0.4693], ["O", "2i", 0.3976, 0.1577, 0.6145], ["O", "2i", 0.4157, 0.6702, 0.9194], ["O", "2i", 0.4742, 0.8022, 0.6258], ["O", "2i", 0.469, 0.374, 0.8519]], "relaxed_in": "r²SCAN", "starting_structure": "a measured one from the Crystallography Open Database"}, "values": {"band_gap_with_spin–orbit_coupling_in_r²SCAN_in_eV": 6.47, "split-off_energy_of_the_valence_edge_in_r²SCAN_in_eV": null, "spin_splitting_at_the_valence_edge_in_r²SCAN_in_meV": 0, "linear_coefficient_of_the_valence_edge's_spin_splitting_in_r²SCAN_in_eV_Å": 0, "share_of_Rashba's_pattern_in_the_valence_edge's_spins_in_r²SCAN_in_%": 0, "share_of_the_valence_edge's_spins_on_one_axis_in_r²SCAN_in_%": null, "overall_share_of_the_valence_edge's_spins_on_one_axis_in_r²SCAN_in_%": null, "split-off_energy_of_the_conduction_edge_in_r²SCAN_in_eV": null, "spin_splitting_at_the_conduction_edge_in_r²SCAN_in_meV": 0, "linear_coefficient_of_the_conduction_edge's_spin_splitting_in_r²SCAN_in_eV_Å": 0, "share_of_Rashba's_pattern_in_the_conduction_edge's_spins_in_r²SCAN_in_%": 0, "share_of_the_conduction_edge's_spins_on_one_axis_in_r²SCAN_in_%": null, "overall_share_of_the_conduction_edge's_spins_on_one_axis_in_r²SCAN_in_%": null, "valley_splitting_of_the_valence_edge_in_r²SCAN_in_meV": 0}, "notes_on_the_results": {"notes": ["Band gap with the coupling: 6.47 eV, indirect, from the zone-boundary point k = (0.5, 0, 0) to Γ, against 6.47 eV without it. At the conduction edge's k-point the direct gap is only 89 meV wider. Here k is in the reciprocal axes of the conventional cell.", "Without the coupling, neither edge is a threefold level that lies clear of the other bands, so no split-off energy is given."]}, "run_times": {"this_calculation": ["r²SCAN+SOC single point with band energies (58 atoms, 18 k-points, with a search for the band edges over many further k-points): 65 s on 16 vCPUs (AMD EPYC)."]}}